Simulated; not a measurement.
{"formula": "Eu6UO12", "space_group": "R-3", "property": "electric field gradients and quadrupole couplings", "method": {"name": "r²SCAN", "program": "dft", "known_error": "In our tests on 74 crystals, none a known magnet or with a U, 83 quadrupole couplings lay typically 10% from the measured ones, but small ones can be far off, and in four salts with nearly degenerate d orbitals Fe's Mössbauer splittings were mostly 1.6 to 3 times too large."}, "notes": ["The gradients are for atoms at rest. Vzz is the tensor's principal value of largest size. A coupling is the size of eQVzz/h, for the isotope's tabulated quadrupole moment Q (Stone, IAEA, INDC(NDS)-0833, 2021). A site's number counts its element's sites in the structure's order.", "Spin–orbit coupling is left out, which can move the gradients at and beside Eu and U. In our tests it moved some heavy elements' by next to nothing, and Bi's in Bi₂Se₃ by over half.", "The gradients are those of the magnetic state, whose order, uneven filling of the orbitals or slight distortion can give a site a gradient or an asymmetry that the structure's symmetry forbids. Where it makes a site's atoms differ, the largest is given. An NQR line leaves out the hyperfine field of that order, which would split it.", "The remaining notes are on the crystal's structure and ground state.", "r²SCAN puts Eu's filled 4f levels too high, which narrows the gap of a compound of divalent Eu or closes it, and its volume can be 5% too small. It also binds trivalent Eu too weakly, by about 0.6 eV for each Eu atom beyond its usual error, in our test against measurement.", "Beside the open 4f shell of trivalent Ce, Eu or Yb, the gap in r²SCAN usually opens at the 4f levels, and was 4 to 8 times too narrow in our tests on five oxides.", "r²SCAN can choose the wrong magnetic order, or give one to a crystal that really has none."], "caution": "Some of these results are doubtful; see the notes after them.", "values": {"sites": {"Eu": {"Vzz_1e21_V_per_m2": null}, "U": {"Vzz_1e21_V_per_m2": null}, "O1": {"Vzz_1e21_V_per_m2": -0.32, "asymmetry": 0.74, "Vzz_axis": "at 68° to its shortest bond (to Eu)", "isotope": "17O", "quadrupole_coupling_size_MHz": 0.199, "highest_NQR_line_MHz": 0.055}, "O2": {"Vzz_1e21_V_per_m2": -1.31, "asymmetry": 0.95, "Vzz_axis": "at 78° to its shortest bond (to U)", "isotope": "17O", "quadrupole_coupling_size_MHz": 0.808, "highest_NQR_line_MHz": 0.215}}}, "structure": {"cell": {"a": 10.09, "c": 9.611}, "sites": [["Eu", "18f", 0.043, 0.2539, 0.6472], ["U", "3a", 0, 0, 0], ["O", "18f", 0.0317, 0.2235, 0.3998], ["O", "18f", 0.0412, 0.1955, 0.8907]], "relaxed_in": "r²SCAN", "starting_structure": "a guess, made by putting other elements into another crystal's structure, and relaxing or resizing it with learned potentials"}, "ground_state": {"method": "r²SCAN", "program": "dft", "energy_above_hull_meV_per_atom": 0, "magnetic_order": "ferromagnetic"}, "notes_on_the_results": {"notes": ["In 10²¹ V/m², Vzz comes out as −10.2 (asymmetry 0.58) at Eu. That isn't given as a value, since the f shell isn't half full, and this calculation can't be relied on for which of its orbitals are filled.", "In 10²¹ V/m², Vzz comes out as +62.7 (asymmetry 0.00) at U. That isn't given as a value, since the f shell may be partly filled, and this calculation can't be relied on for which of its orbitals are filled.", "By Löwdin's projections, O1's p orbital along the axis of Vzz holds 1.64 electrons, and the two across it 1.63 each on average; O2's p orbital along the axis of Vzz holds 1.63 electrons, and the two across it 1.58 each on average. These counts move charge from anions to cations, so they compare only between sites with like neighbours, and to about 0.03 electron. In our tests an imbalance of under 0.2 electron followed the gradient poorly.", "Where the asymmetry is near 1, Vzz's sign and axis say little.", "The remaining notes are on the crystal's structure and ground state.", "Its Eu has a moment of about 6 μB, which marks it as trivalent, or nearly so. The real trivalent ion has no moment in its ground state, since its orbital moment, which is left out here, cancels its spin. r²SCAN also puts its one empty majority-spin 4f level at or just above the Fermi level, which closes any real gap or makes it far too narrow."]}, "run_times": {"this_property": ["r²SCAN single point with electric field gradients (19 atoms, 196 k-points, spin-polarised): 1.8 min on 16 vCPUs (Intel Xeon).", "r²SCAN single point (19 atoms, 196 k-points, spin-polarised): 76 s on 16 vCPUs (Intel Xeon).", "Together these used 49 vCPU-minutes."]}}